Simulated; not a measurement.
{"formula": "AgPS", "space_group": "Pnma", "property": "point defect", "of": {"defect": "N on S's site"}, "method": {"name": "r²SCAN supercell at one k-point, searched from several starting structures in PBEsol, corrected for its size, and set against HSE06's band edges", "program": "VASP 6.6.1, with our DFT code for the band edges and the permittivity, and pydefect 0.10.1 for the correction", "known_error": "Twenty-four acceptors' levels were 0.26 eV from measured ones on average, and mostly too deep; formation energies were 0.5 eV off for Schottky and Frenkel pairs, nearly all in halides, and a like calculation of neutral oxygen vacancies was 0.8 eV off."}, "notes": ["N₂ is taken as no richer than at 1000 K and 1 bar, and all else is at 0 K.", "Only the nearest neighbours are listed, so longer bonds may be left out.", "The remaining notes are on the crystal's structure and ground state.", "r²SCAN puts Cu's and Ag's filled d levels too high, so such a compound's gap is typically 0.6 to 1.1 eV too narrow, and can close."], "caution": "Some of these results are doubtful; see the notes after them.", "values": {"host_band_gap_eV": 0.89, "stable_charges": [0, -1], "transition_levels": [{"charges": "0/-1", "above_valence_band_eV": 0.05, "below_conduction_band_eV": 0.84, "kind": "shallow acceptor"}], "formation_energy_with_fermi_level_at_valence_band_top_eV": {"0": 2.55, "-1": 2.6}, "formation_energy_with_fermi_level_in_mid_gap_eV": 2.16, "growth_for_these_energies": {"favours_the_defect": "most", "chemical_potentials_from_elements_at_0_K_eV": {"N": -1.03, "S": -0.51}, "in_equilibrium_with": ["the phases into which the crystal would decompose, in its place", "elemental Ag", "N₂ gas at 1000 K and 1 bar", "solid Ag₃P₁₁ from the Materials Project", "solid Ag₃PS₄ from the Materials Project"]}}, "structure": {"cell": {"a": 11.992, "b": 3.541, "c": 5.878}, "sites": [["Ag", "4c", 0.1468, 0.25, 0.0913], ["P", "4c", 0.0013, 0.25, 0.3739], ["S", "4c", 0.3428, 0.25, 0.2666]], "relaxed_in": "r²SCAN", "starting_structure": "a calculated one from the Alexandria database"}, "ground_state": {"method": "r²SCAN", "program": "our DFT code", "energy_above_hull_meV_per_atom": 35, "magnetic_order": "none"}, "notes_on_the_results": {"notes": ["Charges from +1 to −1 were calculated, in a supercell of 72 atoms whose images lie 11.8 Å apart. There, at one mean-value k-point, away from Γ, VASP relaxed ten defect structures with PBEsol, and then, with r²SCAN, the best at each charge that the defect held. A relaxation stops, often at its first step in the second functional, once it is predicted to gain under 4 meV more in the first or 8 meV in the second, and that gain is counted. One that runs out of steps may have up to 50 meV left. The size correction (after Kumagai and Oba) uses a static permittivity of 9.6 to 10.6 by axis, from our DFT code's perturbation theory with r²SCAN. That functional gives this crystal a direct gap of only 0.49 eV, so the permittivity is a rough one, from a coarse k-mesh that avoids the points of high symmetry.", "Aligned by the mean electrostatic potential, HSE06's valence-band top lies 0.37 eV below r²SCAN's, and its conduction-band bottom 0.14 eV above r²SCAN's, whose gap is 0.37 eV with the supercell's settings. Unless it is said below, a deep level stays put while those edges move, so its depth changes by that edge's shift.", "The level (0/−1) is shallow: no deeper state of its hole was found by a search that began in PBEsol, and a hydrogen-like model with a calculated band mass of 0.38 free-electron masses binds it by roughly 0.05 eV.", "At a charge of −1, it has 1 P at 1.59 Å, where S had 1 P at 2.07 Å.", "These energies put the crystal 35 meV per atom above its competing phases of other formulas, so it is taken as level with them, which narrows the chemical potentials' range or fixes them.", "With the Fermi level at the valence-band top, the formation energy is 3.44 eV at a charge of +1. By these runs that charge is never stable, and in a larger cell the defect may not keep it."]}, "run_times": {"this_property": ["Our DFT code, r²SCAN single point (12 atoms, 48 k-points): 8 s on 4 vCPUs (AMD EPYC).", "Our DFT code, HSE06 single point with band energies (12 atoms, 64 k-points, bands at 1 k-point): 65 s on 16 vCPUs (AMD EPYC).", "Our DFT code, HSE06 single point (12 atoms, 64 k-points): 46 s on 16 vCPUs (AMD EPYC).", "Our DFT code, r²SCAN single point with band energies (12 atoms, 120 k-points, bands at 4 k-points): 10 s on 4 vCPUs (AMD EPYC).", "Our DFT code, r²SCAN DFPT permittivity and Born charges with their ground state (12 atoms, 30 k-points): 1.8 min on 16 vCPUs (AMD EPYC).", "Our DFT code, r²SCAN DFPT Γ-point phonons with their ground state (12 atoms, 30 k-points): 6.3 min on 16 vCPUs (AMD EPYC).", "pydefect, finite-size charge corrections, 9 runs: 2 to 3 s each on 4 vCPUs (AMD EPYC), summing to 24 s.", "Its runs, timed or not, include those on the perfect crystal, and any on an element, but not those behind its hull of competing phases."]}}